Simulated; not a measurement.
{"formula": "Hf4ZrN6", "space_group": "Cmcm", "property": "plasma frequency and Fermi velocity", "method": {"name": "r²SCAN", "program": "The DFT code and BoltzTraP2 26.3.1", "known_error": "In our tests on 28 metals, its plasma frequencies missed the measured ones by 13% in the median and were mostly too high, most of all in the magnets Fe and FeSn, at 1.7 and 2.6 times the measured."}, "notes": ["BoltzTraP2 interpolated the bands from 172 irreducible k-points. The sums over the Fermi surface are at 300 K, without spin–orbit coupling. The plasma frequency is Drude's, unscreened. All electrons are taken to have one mean free path λ, which isn't calculated. Correlations that make electrons heavier are left out."], "values": {"plasma_frequency_eV": 3.49, "rms_fermi_velocity_1e5_m_per_s": 4.93, "resistivity_times_mean_free_path_1e-16_ohm_m2": 21.4, "lowest_plasma_frequency_eV": 2.48, "highest_plasma_frequency_eV": 4.59, "resistivity_times_mean_free_path_along_best_axis_1e-16_ohm_m2": 13.4, "resistivity_times_mean_free_path_along_worst_axis_1e-16_ohm_m2": 39.1}, "structure": {"cell": {"a": 3.119, "b": 10.516, "c": 15.991}, "sites": [["Hf", "8f", 0, 0.1032, 0.1384], ["Hf", "8f", 0, 0.366, 0.0463], ["Zr", "4c", 0, 0.8549, 0.25], ["N", "4a", 0, 0, 0], ["N", "4c", 0, 0.2056, 0.25], ["N", "8f", 0, 0.2707, 0.5851], ["N", "8f", 0, 0.4599, 0.1655]], "relaxed_in": "r²SCAN", "starting_structure": "a calculated one from the Alexandria database"}, "ground_state": {"method": "r²SCAN", "program": "dft", "energy_above_hull_meV_per_atom": 24, "magnetic_order": "none"}, "notes_on_the_results": {"notes": ["The plasma frequency is 4.59 eV along a, 3.04 along b and 2.48 along c, with a root mean square of 3.49. On their own k-mesh, these sums have 0.23 states per eV and atom at the Fermi level.", "The resistivity times λ is 13.4 × 10⁻¹⁶ Ω m² along a, 25.2 along b and 39.1 along c, with a harmonic mean of 21.4."]}, "run_times": {"this_property": ["r²SCAN single point with band energies, 3 runs (22 atoms, 216 k-points): from 22 s (bands at 72 k-points) to 47 s (bands at 320 k-points) on 16 vCPUs (AMD EPYC), summing to 1.7 min.", "BoltzTraP2, band interpolation and Boltzmann transport, 2 runs (22 atoms, 6 bands): 3 s (172 irreducible k-points) and 5 s (72 irreducible k-points) on 4 vCPUs (AMD EPYC).", "Together these used 27 vCPU-minutes."]}}